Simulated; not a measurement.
{"formula": "NaCaP3O9", "space_group": "P-1", "property": "orbital make-up of the electronic states", "method": {"name": "r²SCAN, with Löwdin's projections of the states", "program": "our DFT code", "known_error": "In our tests on 61 crystals, our DFT code and VASP agreed within 0.05 eV on a centre and 1 point on a share nine times in ten, but another choice of orbitals often changes a share by 10 to 60% of itself, and typically moves a centre by 0.1 eV, or by 0.3 for an early metal's d and 0.7 for a metal's p."}, "notes": ["Our DFT code projects the states on free atoms' orbitals, made orthogonal by Löwdin's method, and our own script averages over energy, so counts and shares are approximate.", "A shell's centre is the mean energy of the middle 80% of its filled states, over all its element's atoms, and its marks are the means around their 10% and 90% points. Its count includes its share of the bonds, so a formally empty shell has one too.", "Energies are from the valence-band top, and states are counted down to −12 eV. A shell may have gaps between its marks, so its centre is a mean and needn't be a level. Weight in a distant band can pull a mark far out, and the centre too.", "The shares of the highest filled and the lowest empty state are means over any states that are degenerate with them. Those within 0.3 eV can differ, since a flatter band nearby can outweigh that state.", "The empty d shell of Ca is projected on for the shares, and not for the counts.", "The d shell of Ca is wide enough to take in part of the neighbours' states, so its weight in the filled states can be too high.", "The remaining notes are on the crystal's structure and ground state.", "The gap in r²SCAN is typically 20 to 30% too narrow, by our tests."], "caution": "Some of these results are doubtful; see the notes after them.", "structure": {"cell": {"a": 6.734, "b": 6.943, "c": 7.633, "alpha": 83.57, "beta": 81.29, "gamma": 82.87}, "sites": [["Na", "2i", 0.0353, 0.1257, 0.1595], ["Ca", "2i", 0.4869, 0.7741, 0.863], ["P", "2i", 0.1157, 0.6147, 0.2198], ["P", "2i", 0.3106, 0.8351, 0.4477], ["P", "2i", 0.3329, 0.298, 0.7762], ["O", "2i", 0.1222, 0.3646, 0.7111], ["O", "2i", 0.1598, 0.7677, 0.0689], ["O", "2i", 0.1805, 0.4061, 0.1968], ["O", "2i", 0.191, 0.669, 0.3958], ["O", "2i", 0.2622, 0.8432, 0.6436], ["O", "2i", 0.2855, 0.0154, 0.3247], ["O", "2i", 0.328, 0.1167, 0.9043], ["O", "2i", 0.4191, 0.4573, 0.8448], ["O", "2i", 0.4569, 0.2563, 0.5859]], "relaxed_in": "r²SCAN", "starting_structure": "a calculated one from the Materials Project"}, "values": {"filled_shells": {"P 3p": {"electrons_per_atom": 1.1, "centre_eV": -5.46, "lower_mark_eV": -10.0, "upper_mark_eV": -1.9}, "O 2p": {"electrons_per_atom": 5.1, "centre_eV": -2.63, "lower_mark_eV": -6.7, "upper_mark_eV": -0.4}}, "shares_within_0.3_eV_of_the_valence_band_top_percent": {"O 2p": 96, "P 3p": 1, "Ca 3d": 1, "the rest": 2}, "shares_within_0.3_eV_of_the_conduction_band_bottom_percent": {"O 2p": 4, "Ca 3d": 2, "P 3p": 1, "the rest": 93}, "shares_of_the_highest_filled_state_percent": {"O 2p": 97, "P 3p": 1, "Ca 3d": 1, "the rest": 2}, "shares_of_the_lowest_empty_state_percent": {"O 2p": 3, "Ca 3d": 1, "P 3p": 1, "the rest": 95}}, "ground_state": {"method": "r²SCAN", "program": "our DFT code", "energy_above_hull_meV_per_atom": 0, "magnetic_order": "none"}, "notes_on_the_results": {"notes": ["What a shell has below the lowest energy that is counted, as in the 2s bands of N, O and F, is left out, so its count can be short. That limit may run through a band here, so the marks and centres of P 3p may depend on it.", "The rest of the states lies in shells that aren't named, such as most elements' outer s, or in no orbital, as between the atoms. At the conduction-band bottom it is so large that the named shells are a poor description. Most metals' empty p shells aren't projected on, so their neighbours' counts and shares take in part of that weight."]}, "run_times": {"this_property": ["Our DFT code, r²SCAN single point with density of states, 2 runs (28 atoms, 4×4×4 k-mesh, 576-point k-mesh for the density of states): 70 to 91 s each on 16 vCPUs (AMD EPYC).", "Of these, the runs added for the analysis of the shells (methods run: r²SCAN) used 24 vCPU-minutes.", "Of these, the runs added for the analysis of the band edges (methods run: r²SCAN) used 19 vCPU-minutes.", "A calculation may also rest on runs that weren't added for it."]}}